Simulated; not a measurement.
{"formula": "SnO2", "crystal": "SnO2", "space_group": "P4_2/mnm", "property": "how much a point defect lowers the lattice thermal conductivity", "of": {"defect": "Mg between the atoms", "charge": 2, "unpaired_electrons": 0, "masses_amu": {"Mg": 24.3}, "1e20_per_cm3_as_percent_of_the_atoms": 0.12}, "series": ["Defects between the atoms in SnO2, at a charge of +2, as scatterers of heat", "Mg between the atoms in SnO2, at each charge, as a scatterer of heat", "Mg between the atoms in different crystals, at a charge of +2, as a scatterer of heat"], "method": {"programs": "VASP 6.6.1 for the forces, phono3py 4.13 for three-phonon scattering and the Boltzmann equation, FourPhonon 1.3 for four-phonon scattering, and our own scripts for the sum over the three lowest branches, isotope scattering (by Tamura's formula), relaxations, force constants and T-matrix", "steps": ["The defect's spin and starting structure were taken from a separate search of ours in VASP, among several structures. By that search's energies in r²SCAN, set against HSE06's band edges, this is its stable charge for Fermi levels from 0 to 2.75 eV above the valence-band top, in a gap of 2.85 eV.", "It was relaxed in r²SCAN in supercells of 72 and 192 sites, and from r²SCAN's structure in HSE06 and in PBEsol in 72, each at that method's own lattice constants, in a uniform background charge. Its distances and stretching constants are given for the large supercell in r²SCAN, and for the small one in the other two.", "In each of those, force constants were calculated for the guest and its first neighbours, and for any far-moved or spin-bearing atoms and their neighbours, by moves of ±0.02 Å, with symmetry used for equivalent atoms. In r²SCAN's small supercell that was done for the nearest 15 atoms, out to about the second neighbours, and every method takes the outer ones' part from there. HSE06 and PBEsol take the change from the small supercell to the large one from r²SCAN. Further out, to about 9 Å, the change in the force constants comes from the defect's strain and the pure crystal's third-order constants.", "Each phonon's rate of scattering is the T-matrix's, which holds to all orders for one defect in an endless crystal (after Mingo and others, 2010). It's averaged over the defect's orientations, multiplied by the concentration, and added to the phonon's other rates. A rate that is given for a frequency is a weighted mean over the phonons within about 12% of it, each scaled to it as the fourth power (or within about 20% and as the square, for the pure crystal's). So near a sharp resonance it can be far from the rate at that very frequency. Mass and bonds interfere, so their separate parts don't add up to the whole. A resonance here is a frequency at which one scattering channel's phase shift rises through an odd multiple of π/2, where that channel scatters as strongly as it can. It may be sharp or very broad, and is counted only if the shift goes on by at least 0.1π before it falls back. The shifts are found with the crystal's spectrum smoothed over about 0.2% of its highest frequency, so a resonance that needs a sharper feature of that spectrum, such as a flat band's edge, isn't counted. In 200 tests on coarser grids of frequencies and wavevectors, 96% gave the same result within 3%. In the others the lowest resonance moved by up to 60%, or was found on only one grid.", "The pure crystal was relaxed in each method, at 0 K and with no thermal expansion. HSE06's was relaxed in r²SCAN with the hybrid's change in the forces and stress added, as found in a supercell of 72 atoms.", "Its harmonic force constants come from moving each atom by ±0.02 Å, in r²SCAN in a supercell of 192 atoms. HSE06's and PBEsol's are those, plus the method's own difference from r²SCAN in 72 atoms. Each supercell has one k-point, away from Γ, and a cutoff of 420 eV. The dipoles' long-range part has VASP's Born charges in PBEsol, and the electronic permittivity in r²SCAN from our DFT code. It's multiplied by 1.06 in HSE06 and 0.89 in PBEsol, as fitted to their distant force constants.", "Its third- and fourth-order constants were fitted to the forces in small, randomly shaken supercells, in r²SCAN and in PBEsol. HSE06 has no fit of its own. It takes r²SCAN's, with the third order multiplied by 1.00, the ratio of the two methods' cubic forces in one shaken supercell.", "The conductivity is the lattice's alone, with three-phonon, four-phonon and natural isotope scattering, and is a mean over directions unless one is named. Relaxation times were summed over a mesh of 7,225 wavevectors, except in the three lowest branches, which our own script summed over 6,000 distinct ones that crowd towards Γ. There the three- and four-phonon rates are interpolated, with the three-phonon ones near Γ calculated on meshes two and four times as fine. For longer waves than were calculated, both are taken to fall as the square of the frequency. What the full solution of the Boltzmann equation adds to the relaxation times' result was taken from a mesh of 1,053 wavevectors, and the tunnelling between branches was added."], "known_error": "This method missed our pass mark against measurements at 300 K. For 11 impurities that give few free carriers, r²SCAN's added thermal resistivity is typically off by a factor of 1.6, either way, where the mark was 1.5. The worst three are off by 2.5 to 3, and the conductivity itself typically by 22%. Of 21 pairs of their samples that differ clearly, 15 are in the right order. A twelfth impurity gave no result. No oxide or interstitial is in that check. It's much worse for dopants that give free carriers. For five in Si, 3C-SiC and GaN, the measured added resistivity is typically four times r²SCAN's, and can be far more, probably because the carriers' own scattering is left out. So these values aren't those of a crystal with that many free carriers. The change in the force constants is cut off beyond the nearest atoms, in every method alike. Against r²SCAN's own forces for a frozen sound wave, on ten dopants, that put the bonds' part of the scattering off by about 10% in the middle of the acoustic band, and by a typical factor of 1.5 (2.7 at worst) at the lowest frequencies tested, either way. Against published calculations of 12 defects, r²SCAN's added resistivity is within 40% for nine. For three shallow dopants it's about two to four times smaller than theirs, which we haven't explained."}, "results": {"r²SCAN": {"mean_conductivity_at_300_K_without_free_carriers_W_per_m_K": {"pure": 47.4, "1e17 per cm³": 47.4, "1e18 per cm³": 47.1, "1e19 per cm³": 44.7, "1e20 per cm³": 32.4, "1e21 per cm³": 14.6}, "defects_per_cm3_that_lower_it_by": {"a tenth": 1.9e+19, "half": 2.8e+20}, "with_1e20_defects_per_cm3": {"fall_at_300_K_percent": 32, "added_thermal_resistivity_at_300_K_m_K_per_kW": 9.8, "conductivity_at_300_K_with_part_of_the_scattering_W_per_m_K": {"the change of the bonds alone, as if the guest had no mass": 32.7}, "other_conductivities_W_per_m_K": {"across c, at 300 K": {"pure": 41.5, "with_defects": 27.9}, "along c, at 300 K": {"pure": 59.2, "with_defects": 41.5}, "at 200 K": {"pure": 80.8, "with_defects": 47.2}, "at 400 K": {"pure": 33.2, "with_defects": 24.8}, "at 600 K": {"pure": 20.8, "with_defects": 17.1}, "with boundaries that limit free paths to 20 nm, at 300 K": {"pure": 12.1, "with_defects": 9.33}, "with boundaries that limit free paths to 100 nm, at 300 K": {"pure": 23.9, "with_defects": 16.0}, "with boundaries that limit free paths to 1000 nm, at 300 K": {"pure": 37.8, "with_defects": 24.4}}, "below_which_half_of_the_heat_is_carried_by_relaxation_times_at_300_K": {"frequency_THz": {"pure": 3.1}, "free_path_nm": {"pure": 80}}, "mean_scattering_rates_of_phonons_at_300_K_per_ns": {"1.5 THz": {"by_the_defects": 2.3, "by_their_bonds_alone": 2.3, "in_the_pure_crystal": 15}, "2 THz": {"by_the_defects": 8.9, "by_their_bonds_alone": 8.7, "in_the_pure_crystal": 26}, "3 THz": {"by_the_defects": 81, "by_their_bonds_alone": 68, "in_the_pure_crystal": 52}, "4 THz": {"by_the_defects": 94, "by_their_bonds_alone": 84, "in_the_pure_crystal": 90}, "6 THz": {"by_the_defects": 110, "by_their_bonds_alone": 110, "in_the_pure_crystal": 170}, "8 THz": {"by_the_defects": 130, "by_their_bonds_alone": 130, "in_the_pure_crystal": 230}}}, "lowest_resonance": {"frequency_THz": 3.0}, "the_guest's_neighbours": [{"to": "2 O", "distance_Å": 1.9, "stretching_constant_eV_per_Å2": 10.3}, {"to": "4 O", "distance_Å": 2.12, "stretching_constant_eV_per_Å2": 1.1}], "principal_stiffnesses_against_moving_that_atom_alone_eV_per_Å2": {"Mg": [5.4, 13.1, 31.9]}}, "HSE06": {"mean_conductivity_at_300_K_without_free_carriers_W_per_m_K": {"pure": 47.9, "1e17 per cm³": 47.9, "1e18 per cm³": 47.6, "1e19 per cm³": 45.2, "1e20 per cm³": 32.8, "1e21 per cm³": 14.8}, "defects_per_cm3_that_lower_it_by": {"a tenth": 1.9e+19, "half": 2.8e+20}, "with_1e20_defects_per_cm3": {"fall_at_300_K_percent": 31, "added_thermal_resistivity_at_300_K_m_K_per_kW": 9.6, "conductivity_at_300_K_with_part_of_the_scattering_W_per_m_K": {"the change of the bonds alone, as if the guest had no mass": 33.1}, "other_conductivities_W_per_m_K": {"across c, at 300 K": {"pure": 41.7, "with_defects": 28.0}, "along c, at 300 K": {"pure": 60.4, "with_defects": 42.5}, "at 200 K": {"pure": 82.1, "with_defects": 47.9}, "at 400 K": {"pure": 33.6, "with_defects": 25.2}, "at 600 K": {"pure": 21.0, "with_defects": 17.3}, "with boundaries that limit free paths to 20 nm, at 300 K": {"pure": 12.4, "with_defects": 9.53}, "with boundaries that limit free paths to 100 nm, at 300 K": {"pure": 24.1, "with_defects": 16.2}, "with boundaries that limit free paths to 1000 nm, at 300 K": {"pure": 38.1, "with_defects": 24.7}}, "below_which_half_of_the_heat_is_carried_by_relaxation_times_at_300_K": {"frequency_THz": {"pure": 3.1}, "free_path_nm": {"pure": 83}}, "mean_scattering_rates_of_phonons_at_300_K_per_ns": {"1.5 THz": {"by_the_defects": 2.3, "by_their_bonds_alone": 2.2, "in_the_pure_crystal": 14}, "2 THz": {"by_the_defects": 9.0, "by_their_bonds_alone": 8.9, "in_the_pure_crystal": 25}, "3 THz": {"by_the_defects": 87, "by_their_bonds_alone": 70, "in_the_pure_crystal": 51}, "4 THz": {"by_the_defects": 96, "by_their_bonds_alone": 86, "in_the_pure_crystal": 90}, "6 THz": {"by_the_defects": 110, "by_their_bonds_alone": 110, "in_the_pure_crystal": 170}, "8 THz": {"by_the_defects": 120, "by_their_bonds_alone": 120, "in_the_pure_crystal": 220}}}, "lowest_resonance": {"frequency_THz": 3.0}, "the_guest's_neighbours": [{"to": "2 O", "distance_Å": 1.89, "stretching_constant_eV_per_Å2": 10.2}, {"to": "4 O", "distance_Å": 2.13, "stretching_constant_eV_per_Å2": 1.0}], "principal_stiffnesses_against_moving_that_atom_alone_eV_per_Å2": {"Mg": [5.2, 13.1, 32.4]}}, "PBEsol": {"mean_conductivity_at_300_K_without_free_carriers_W_per_m_K": {"pure": 38.6, "1e17 per cm³": 38.6, "1e18 per cm³": 38.4, "1e19 per cm³": 36.6, "1e20 per cm³": 26.9, "1e21 per cm³": 12.4}, "defects_per_cm3_that_lower_it_by": {"a tenth": 2.1e+19, "half": 3e+20}, "with_1e20_defects_per_cm3": {"fall_at_300_K_percent": 30, "added_thermal_resistivity_at_300_K_m_K_per_kW": 11, "conductivity_at_300_K_with_part_of_the_scattering_W_per_m_K": {"the change of the bonds alone, as if the guest had no mass": 27.0}, "other_conductivities_W_per_m_K": {"across c, at 300 K": {"pure": 33.7, "with_defects": 23.2}, "along c, at 300 K": {"pure": 48.3, "with_defects": 34.3}, "at 200 K": {"pure": 65.4, "with_defects": 38.9}, "at 400 K": {"pure": 27.1, "with_defects": 20.6}, "at 600 K": {"pure": 16.9, "with_defects": 14.1}, "with boundaries that limit free paths to 20 nm, at 300 K": {"pure": 10.9, "with_defects": 8.44}, "with boundaries that limit free paths to 100 nm, at 300 K": {"pure": 20.7, "with_defects": 14.1}, "with boundaries that limit free paths to 1000 nm, at 300 K": {"pure": 31.4, "with_defects": 20.7}}, "below_which_half_of_the_heat_is_carried_by_relaxation_times_at_300_K": {"frequency_THz": {"pure": 3.0}, "free_path_nm": {"pure": 68}}, "mean_scattering_rates_of_phonons_at_300_K_per_ns": {"1.5 THz": {"by_the_defects": 2.9, "by_their_bonds_alone": 2.8, "in_the_pure_crystal": 19}, "2 THz": {"by_the_defects": 13, "by_their_bonds_alone": 12, "in_the_pure_crystal": 33}, "3 THz": {"by_the_defects": 91, "by_their_bonds_alone": 86, "in_the_pure_crystal": 65}, "4 THz": {"by_the_defects": 100, "by_their_bonds_alone": 87, "in_the_pure_crystal": 110}, "6 THz": {"by_the_defects": 110, "by_their_bonds_alone": 100, "in_the_pure_crystal": 170}, "8 THz": {"by_the_defects": 150, "by_their_bonds_alone": 150, "in_the_pure_crystal": 310}}}, "lowest_resonance": {"frequency_THz": 2.8}, "the_guest's_neighbours": [{"to": "2 O", "distance_Å": 1.91, "stretching_constant_eV_per_Å2": 9.2}, {"to": "4 O", "distance_Å": 2.13, "stretching_constant_eV_per_Å2": 1.1}], "principal_stiffnesses_against_moving_that_atom_alone_eV_per_Å2": {"Mg": [5.2, 12.4, 29.3]}}}, "agreement": "At 300 K, 1e20 of these defects per cm³ lower the mean conductivity by 32% in r²SCAN, 31% in HSE06 and 30% in PBEsol. So the methods agree closely on the added resistivity, whose largest value is 1.18 times the smallest. The lowest resonance is at 3.0 THz in r²SCAN, 3.0 THz in HSE06 and 2.8 THz in PBEsol.", "structure": {"host": {"cell_in_Å": {"r²SCAN": {"a": 4.765, "c": 3.207}, "HSE06": {"a": 4.756, "c": 3.194}, "PBEsol": {"a": 4.772, "c": 3.216}}, "sites_in_r²SCAN": [["Sn", "2a", 0.0, 0.0, 0.0], ["O", "4f", 0.3058, 0.3058, 0.0]], "starting_structure": "a measured one from the Crystallography Open Database"}, "the_guest's_place_in_r²SCAN_as_fractions_of_the_cell": [0.5, 0.0, 0.0], "nearby_atoms_in_r²SCAN_in_Å_from_the_guest_with_x_along_a_and_y_in_the_plane_of_a_and_b": [["Mg", 0.0, 0.0, 0.0], ["O", -1.05, 1.58, 0.0], ["O", 1.05, -1.58, 0.0], ["O", 1.33, 0.8, 1.45], ["O", -1.33, -0.8, 1.45], ["O", -1.33, -0.8, -1.45], ["O", 1.33, 0.8, -1.45], ["Sn", -2.67, 0.07, 0.0], ["Sn", 2.67, -0.07, 0.0], ["Sn", 0.0, 2.48, 1.63], ["Sn", 0.0, -2.48, 1.63], ["Sn", 0.0, -2.48, -1.63], ["Sn", 0.0, 2.48, -1.63], ["O", 0.93, 3.31, 0.0], ["O", -0.93, -3.31, 0.0]]}, "notes": {"on all the methods": ["These values are for this defect alone, spread at random, with no clusters or precipitates. The higher concentrations may be far more than the crystal can dissolve.", "A charged defect comes with free carriers or with other defects that balance its charge, and their own scattering is left out, as is any heat that carriers conduct. For a shallow dopant, the free carriers can scatter more than the dopant does.", "The charge's pull on the ions is included only within the supercell. In 16 tests in r²SCAN, carrying it on to 11 Å by Coulomb's law typically raised the added resistivity by about 10% (from −4 to +21%), so it's probably a little low here, unless other charges screen that pull. The rates at the lowest frequencies typically rose by half, and at most nearly threefold, while some others fell. In 56 more tests it moved the lowest resonance by over 10% in about a tenth, and at most by a factor of two.", "Spin–orbit coupling is left out.", "In r²SCAN, the added resistivity at 1e20 per cm³ changes by 2% without the finest mesh of wavevectors, by relaxation times, and by 0.34% if the second neighbours' own force constants come from the strain alone.", "The pure crystal's own force constants and scattering rates were calculated once beforehand, in 563 core-hours, which the runs below leave out.", "VASP prints its BRMIX warning once in a charged cell's first, rough run, since that starts from neutral atoms' density. That one is harmless."]}, "run_times": ["r²SCAN relaxation in VASP (73 atoms): 611 s on 16 vCPUs (AMD EPYC).", "r²SCAN force constants in VASP, 2 runs (73 atoms): 721 to 1,901 s each on 16 vCPUs (AMD EPYC, Intel Xeon).", "the change in the force constants, and the supercell's stability, 4 runs: 2 s each on 4 vCPUs (AMD EPYC, Intel Xeon).", "r²SCAN relaxation in VASP, 2 runs (193 atoms): 983 to 2,310 s each on 32 vCPUs (AMD EPYC, Intel Xeon).", "r²SCAN force constants in VASP, 4 runs (193 atoms): 3,495 to 10,027 s each on 32 vCPUs (AMD EPYC, Intel Xeon).", "the T-matrix, and the Boltzmann equation in phono3py, 3 runs: 222 to 283 s each on 16 vCPUs (Intel Xeon).", "the scattering's phase shifts, for any resonances, 3 runs: 75 to 99 s each on 16 vCPUs (AMD EPYC).", "HSE06 relaxation in VASP (73 atoms): 836 s on 32 vCPUs (Intel Xeon).", "HSE06 force constants in VASP, 4 runs (73 atoms): 1,353 to 1,673 s each on 32 vCPUs (AMD EPYC, Intel Xeon).", "PBEsol relaxation in VASP (73 atoms): 229 s on 16 vCPUs (Intel Xeon).", "PBEsol force constants in VASP (73 atoms): 1,287 s on 16 vCPUs (AMD EPYC)."]}